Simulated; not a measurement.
{"formula": "ErMoO4Cl", "space_group": "C2/m", "property": "effective masses", "method": {"name": "r²SCAN without spin–orbit coupling or phonons, as the bare bands' conductivity masses, averaged over each edge's carriers at 300 K", "program": "Our DFT code and BoltzTraP2 26.3.1", "known_error": "We have no test with 4f electrons in the core, and in our tests against HSE06 with spin–orbit coupling, r²SCAN's mean masses were 8% off for the electrons of 12 semiconductors and 13% off for the holes of nine, which were mostly too light."}, "notes": ["A carrier's mass is the harmonic mean over directions.", "The distance to the next band is the least at one k-point, among the states within 0.1 eV of the edge.", "Real 4f levels, which are left out, can lie within the gap, and then take the place of a band edge.", "Values are capped at 50 mₑ. A heavier mass is only rough, and the interpolation's noise can make it far too light.", "Coordinates of k are in the reciprocal axes of the conventional cell.", "The remaining notes are on the crystal's structure and ground state.", "Er is calculated as trivalent, with its 4f electrons held in the core, so their moment and levels are left out. Its PAW file is pslibrary's, regenerated with an added f projector that was set by agreement with VASP.", "The gap in r²SCAN is usually too narrow, but the 4f levels that are left out, above all Pr's and Tb's, can really lie inside a wide gap, and make the real one narrower still."], "values": {"electron_mass_mₑ": 1.5, "electron_masses_by_direction_mₑ": {"at 24° from a": 1.2, "along b": 1.5, "at 24° from the normal to the ab plane": 2.1}, "electron_density_of_states_mass_mₑ": 1.5, "effective_density_of_conduction_states_at_300_K_per_cm3": 4.8e+19, "conduction_bottom_at": "zone-boundary point k = (0, 0, 0.5)", "distance_to_the_next_conduction_band_eV": 0.34, "hole_mass_mₑ": 1.7, "hole_masses_by_direction_mₑ": {"along c": 0.55, "along b": "over 50", "normal to the bc plane": "over 50"}, "hole_density_of_states_mass_mₑ": 9.4, "effective_density_of_valence_states_at_300_K_per_cm3": 7.2e+20, "valence_top_at": "zone-boundary point k = (0.5, 0.5, 0)", "distance_to_the_next_valence_band_eV": 0.25}, "structure": {"cell": {"a": 10.157, "b": 7.162, "c": 6.785, "beta": 107.41}, "sites": [["Er", "4i", 0.2229, 0, 0.1105], ["Mo", "4i", 0.3626, 0, 0.7314], ["O", "4i", 0.2954, 0, 0.4636], ["O", "4i", 0.4569, 0, 0.1989], ["O", "8j", 0.2006, 0.309, 0.1534], ["Cl", "4i", 0.0093, 0, 0.7645]], "relaxed_in": "r²SCAN", "starting_structure": "a calculated one from the Materials Project"}, "ground_state": {"method": "r²SCAN", "program": "our DFT code", "energy_above_hull_meV_per_atom": 0, "magnetic_order_without_4f_moments": "none"}, "notes_on_the_results": {"notes": ["Holes, whose edge lies at the zone-boundary point k = (0.5, 0.5, 0): 0.55 mₑ along c, 170 along b and 240 normal to the bc plane, with a harmonic mean of 1.65. Their density-of-states mass, with all bands and valleys, is 9.37 mₑ. At the edge's own wavevector, the next band lies 0.51 eV lower. Among the states within 0.1 eV of the edge, that vertical distance falls to about 0.25 eV."]}, "run_times": {"this_property": ["Our DFT code, r²SCAN single point with band energies, 5 runs (14 atoms, 48 k-points): from 8 s (bands at 72 k-points) to 16 s (bands at 320 k-points) on 16 vCPUs, summing to 55 s.", "BoltzTraP2, band interpolation and Boltzmann transport (14 atoms, 4 bands, 578 irreducible k-points): 6 s on 4 vCPUs (Intel Xeon).", "Together these used 15 vCPU-minutes."]}}